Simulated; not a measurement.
{"formula": "Mg3HgO4", "space_group": "Cmmm", "property": "point defect", "of": {"defect": "Hg on Mg's site", "site": ["Mg", "4f", 0.25, 0.25, 0.5]}, "method": {"name": "HSE06 supercell at one k-point, with the atoms held where r²SCAN left them after a search in PBEsol, and corrected for its size", "program": "VASP 6.6.1, with our DFT code for the band gap and the permittivities, and pydefect 0.10.1 for the correction", "known_error": "This sort of defect wasn't checked systematically, but donors' levels deeper than 0.1 eV were 0.3 eV from measured ones on average, and anion vacancies' 0.5 eV."}, "notes": ["An electron that might trap itself beside it wasn't sought. Only the nearest neighbours are listed, so longer bonds may be left out.", "The remaining notes are on the crystal's structure and ground state.", "The gap in r²SCAN is typically 20 to 30% too narrow, by our tests."], "caution": "Some of these results are doubtful; see the notes after them.", "structure": {"cell": {"a": 6.297, "b": 8.805, "c": 3.1}, "sites": [["Mg", "2a", 0, 0, 0], ["Mg", "4f", 0.25, 0.25, 0.5], ["Hg", "2b", 0.5, 0, 0], ["O", "4h", 0.2184, 0, 0.5], ["O", "4i", 0, 0.2371, 0]], "relaxed_in": "r²SCAN", "starting_structure": "a guess, made by putting other elements into a known structure and scaling its cell"}, "values": {"host_band_gap_eV": 2.15, "stable_charges": [0], "further_charges_may_be_stable": true, "transition_levels": []}, "ground_state": {"method": "r²SCAN", "program": "our DFT code", "energy_above_hull_meV_per_atom": 171, "magnetic_order": "none"}, "notes_on_the_results": {"notes": ["Charges from +2 to −2 were calculated, in a supercell of 96 atoms whose images lie 10.8 Å apart. There, at one mean-value k-point, away from Γ, VASP relaxed 17 defect structures with PBEsol, and then, with r²SCAN, the best at each charge that the defect held. A relaxation stops, often at its first step in the second functional, once it is predicted to gain under 4 meV more in the first or 8 meV in the second, and that gain is counted. One that runs out of steps may have up to 50 meV left. The size correction (after Kumagai and Oba) uses a static permittivity of 18 to 22 by axis. Of two sites it is on the one that is lowest at a charge of 0, by 1.28 eV in PBEsol. Its other charges were started only there, and on another site its levels may differ.", "VASP then ran HSE06 on three of the defect's structures and on the perfect cell, with the atoms held. Those are the states that were stable in r²SCAN or might become so, and the hybrid hasn't tested any other charge. The valence-band top is the perfect cell's highest level, moved by r²SCAN's step from its k-point to the true top, and the gap of 2.1 eV is HSE06's by our DFT code. These values leave out spin–orbit coupling, which narrows the ground state's gap by 0.05 eV.", "The study in r²SCAN has these doubts. A hole traps itself beside it by 0.23 eV, and in the perfect crystal by 0.34 eV, so the defect hardly binds it, and the energy and levels at a charge of +1 aren't counted. The hybrid ran only on its structures, so a level beside a charge of +1 isn't settled here either.", "The defect is neutral at every Fermi level, with no level found in the gap. No positive state was found to be stable in the gap (though the crossing (+1/0) lies only 0.13 eV inside the valence band). No negative state was found to be stable in the gap (though the crossing (0/−1) lies only 0.36 eV inside the conduction band).", "Counting from the valence-band top, the study from r²SCAN's energies, in the same gap, has (+1/0) at 0.23 eV. That study's energy at a charge of +1 isn't plain r²SCAN's, whose self-interaction tends to spread a carrier. The trapped hole's energy is taken from its orbital, as calculated in the same structure without that carrier. Not all of that study's levels are settled.", "At a charge of 0, it has 6 O at 2.40 Å, where Mg had 6 O at 2.21 Å."]}, "run_times": {"this_property": ["Our DFT code, r²SCAN single point (8 atoms, 120 k-points): 4 s on 4 vCPUs (AMD EPYC).", "Our DFT code, HSE06 single point with band energies (8 atoms, 225 k-points, bands at 4 k-points): 50 s on 16 vCPUs (AMD EPYC).", "Our DFT code, r²SCAN single point with band energies (8 atoms, 250 k-points, bands at 4 k-points): 4 s on 4 vCPUs (AMD EPYC).", "Our DFT code, r²SCAN DFPT Γ-point phonons, permittivity and Born charges with their ground state (8 atoms, 180 k-points, further k-points of its own for the field's response): 21 s on 16 vCPUs (AMD EPYC).", "pydefect, finite-size charge corrections, 20 runs: 2 to 3 s each on 4 vCPUs, summing to 45 s.", "Its runs, timed or not, include those on the perfect crystal, and the semilocal search for the defect's structures."]}}